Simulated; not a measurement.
{"formula": "Co3RuAl4", "space_group": "P4/mmm", "property": "Mössbauer parameters", "of": {"nucleus": "99Ru"}, "method": {"name": "r²SCAN", "program": "dft", "known_error": "In our tests its isomer shifts missed 11 measured ones by 0.06 mm/s on average, of a range of 1.9."}, "notes": ["The parameters are for atoms at rest. Velocities are for the γ ray of 89.4 keV. The coupling is eQVzz, for the excited level's tabulated quadrupole moment Q of +231 mb (Stone, IAEA, INDC(NDS)-0833, 2021).", "The hyperfine field rests on the calculated magnetic order, leaves out its orbital and dipolar parts, which can be as large, and isn't given as a value. In our tests on two oxides, with parallel spins, it was 0.9 and 2.9 times the measured one.", "The isomer shift is against Ru metal, from the density at the nucleus by a straight line that is fitted to the measured shifts of 11 sites. Four of those are complex ions, which we calculated in salts of our own choice. We haven't compared this nucleus's calculated couplings with measured ones.", "The gradients are those of the magnetic state, whose order, uneven filling of the orbitals or slight distortion can give a site a gradient or an asymmetry that the structure's symmetry forbids.", "Where the asymmetry is near 1, the signs and Vzz's axis say little.", "The remaining notes are on the crystal's structure and ground state.", "r²SCAN puts the magnetic metals Cr, Fe and Co too low in energy beside many of their compounds, so one that has been made can seem unstable, most of all where that element is among its competing phases.", "r²SCAN can give a metal moments that are too large, or that the real one lacks, and can choose the wrong order."], "caution": "Some of these results are doubtful; see the notes after them.", "structure": {"cell": {"a": 2.887, "c": 11.433}, "sites": [["Co", "1a", 0, 0, 0], ["Co", "2g", 0, 0, 0.2428], ["Ru", "1b", 0, 0, 0.5], ["Al", "2h", 0.5, 0.5, 0.1227], ["Al", "2h", 0.5, 0.5, 0.3679]], "relaxed_in": "r²SCAN", "starting_structure": "a calculated one from the Alexandria database"}, "values": {"sites": {"Ru": {"isomer_shift_mm_per_s": -0.34, "quadrupole_coupling_mm_per_s": 0.18, "Vzz_1e21_V_per_m2": 2.38, "asymmetry": 0.91, "Vzz_axis": "along c", "contact_hyperfine_field_T": null}}}, "ground_state": {"method": "r²SCAN", "program": "dft", "energy_above_hull_meV_per_atom": 16, "magnetic_order": "antiferromagnetic"}, "notes_on_the_results": {"notes": ["At Ru, a coarser mesh of k-points changes the quadrupole coupling by 0.02 mm/s.", "At Ru the calculation gives a contact hyperfine field of size 4.6 T.", "By Löwdin's projections, Ru's d orbitals hold 7.67 electrons, and dxy + dx²−y² − (dxz + dyz)/2 − dz² is −0.08, with z along the axis of Vzz. These counts move charge from anions to cations, so they compare only between sites with like neighbours, and to about 0.03 electron. A positive imbalance makes Vzz more positive, but uneven p orbitals, which aren't counted, often outweigh it.", "The remaining notes are on the crystal's structure and ground state.", "In its magnetic order, a distortion strains the crystal by up to 0.9%, which is averaged out in the structure that is given."]}, "run_times": {"this_property": ["r²SCAN single point with electric field gradients, 2 runs (16 atoms, spin-polarised): 67 s (432 k-points) and 1.9 min (960 k-points) on 16 vCPUs (AMD EPYC).", "r²SCAN single point (16 atoms, 432 k-points, spin-polarised): 61 s on 16 vCPUs (AMD EPYC).", "Together these used 64 vCPU-minutes."]}}